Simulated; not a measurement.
{"formula": "Ba2Ga6O11", "space_group": "Pnnm", "property": "point defect", "of": {"defect": "F on O's site", "site": ["O", "8h", 0.1777, 0.548, 0.1576]}, "method": {"name": "r²SCAN supercell at one k-point, searched from several starting structures in PBEsol, corrected for its size, and set against HSE06's band edges", "program": "VASP 6.6.1, with our DFT code for the band edges and the permittivity, and pydefect 0.10.1 for the correction"}, "notes": ["The remaining notes are on the crystal's structure and ground state.", "The gap in r²SCAN is typically 20 to 30% too narrow, by our tests."], "structure": {"cell": {"a": 5.096, "b": 22.998, "c": 8.805}, "sites": [["Ba", "4g", 0.0335, 0.155, 0], ["Ba", "4g", 0.3936, 0.6402, 0], ["Ga", "2a", 0, 0, 0], ["Ga", "2c", 0, 0.5, 0], ["Ga", "4e", 0, 0, 0.3328], ["Ga", "8h", 0.0103, 0.4272, 0.3207], ["Ga", "8h", 0.1137, 0.2868, 0.2058], ["O", "4g", 0.0605, 0.2989, 0], ["O", "4g", 0.3275, 0.0546, 0], ["O", "4g", 0.3279, 0.456, 0], ["O", "8h", 0.0063, 0.6529, 0.3208], ["O", "8h", 0.0278, 0.7835, 0.2632], ["O", "8h", 0.1442, 0.951, 0.1633], ["O", "8h", 0.1777, 0.548, 0.1576]], "relaxed_in": "r²SCAN", "starting_structure": "a calculated one from the Materials Project"}, "values": {"host_band_gap_eV": 4.54, "stable_charges": [1, -1], "transition_levels": [{"charges": "+1/-1", "above_valence_band_eV": 4.14, "below_conduction_band_eV": 0.39}], "formation_energy_with_fermi_level_at_valence_band_top_eV": {"+1": -2.25, "-1": 6.04}, "formation_energy_with_fermi_level_in_mid_gap_eV": 0.02, "growth_for_these_energies": {"favours_the_defect": "most", "chemical_potentials_from_elements_at_0_K_eV": {"F": -4.73, "O": -3.52}, "in_equilibrium_with": ["solid BaGa₄O₇ (structure by analogy)", "solid BaF₂ from the Materials Project", "solid GaO from our own calculations"]}}, "ground_state": {"method": "r²SCAN", "program": "our DFT code", "energy_above_hull_meV_per_atom": 0, "magnetic_order": "none"}, "notes_on_the_results": {"notes": ["Charges from +1 to −1 were calculated, in a supercell of 152 atoms whose images lie 10.2 Å apart. There, at one mean-value k-point, away from Γ, VASP relaxed 13 defect structures with PBEsol, and then, with r²SCAN, the best at each charge that the defect held. A relaxation stops, often at its first step in the second functional, once it is predicted to gain under 4 meV more in the first or 8 meV in the second, and that gain is counted. One that runs out of steps may have up to 50 meV left. The size correction (after Kumagai and Oba) uses a static permittivity of 11.5 to 13.1 by axis. Of three sites it is on the one that is lowest at a charge of +1, by 0.22 and 0.30 eV in PBEsol. Its other charges were started only there, and on another site its levels may differ. Of the seven sites that O has, only three were calculated.", "Aligned by the mean electrostatic potential, HSE06's valence-band top lies 0.76 eV below r²SCAN's, and its conduction-band bottom 0.34 eV above r²SCAN's, whose gap is 3.44 eV with the supercell's settings. Unless it is said below, a deep level stays put while those edges move, so its depth changes by that edge's shift.", "The level (+1/−1) takes more than one electron at once (negative U), and there the charge 0 lies 0.36 eV higher by a hydrogen-like estimate.", "At a charge of +1, it has 3 Ga at 1.89 to 2.20 Å, where O had 3 Ga at 1.82 to 1.99 Å. At a charge of −1, it has 2 Ga at 2.04 to 2.67 Å, 1 O at 2.47 Å and 2 Ba at 2.56 to 2.74 Å, where O had 3 Ga at 1.82 to 1.99 Å and 1 Ba at 2.76 Å (of which 2 Ga are now 3.30 to 4.53 Å away), and lies 2.7 Å off the site, and one O atom has moved 0.9 Å away from the defect's site.", "At a charge of −1 the extra electrons spread widely from each of the search's usual starting structures that settled in PBEsol, whose conduction band lies too low. So four distorted starting structures were relaxed again at a k-point where that band lies 0.72 eV higher. The lowest structure that kept those electrons localised was relaxed in r²SCAN at the usual k-point, and kept them there too.", "F₂ and O₂ are taken as no richer than at 1000 K and 1 bar, and all else is at 0 K. With the Fermi level less than 2.25 eV above the valence-band top its energy is below zero, so it would form until it had pushed the Fermi level back.", "At a charge of −1 it has moved so far that it is really an interstitial beside a vacancy. Only the nearest neighbours are listed, so longer bonds may be left out. HSE06 often makes so wide a gap too narrow, by a few tenths of an eV or, in the widest, by over 2 eV, so levels may lie further from one edge or both than is given, and one just inside the true gap may be missed. The edges' error also passes into the formation energies of charged states, and of those with a shallow or localised carrier."], "on_the_method": {"known_error": "Twenty donors' levels were 0.15 eV from measured ones on average, but the seven deeper than 0.1 eV were 0.4 off and the worst 1.4; formation energies were 0.5 eV off for Schottky and Frenkel pairs, nearly all in halides, and a like calculation of neutral oxygen vacancies was 0.8 eV off."}}, "run_times": {"this_property": ["Our DFT code, r²SCAN single point (76 atoms, 15 k-points): 15 s on 16 vCPUs (AMD EPYC).", "Our DFT code, HSE06 single point with band energies (76 atoms, 6 k-points, bands at 1 k-point): 6.0 min on 32 vCPUs (Intel Xeon).", "Our DFT code, r²SCAN single point with band energies (76 atoms, 24 k-points, bands at 4 k-points): 31 s on 16 vCPUs (AMD EPYC).", "Our DFT code, r²SCAN DFPT Γ-point phonons, permittivity and Born charges with their ground state (76 atoms, 15 k-points, further k-points of its own for the field's response): 10 min on 16 vCPUs (AMD EPYC).", "pydefect, finite-size charge corrections, 16 runs: 2 to 4 s each on 4 vCPUs, summing to 43 s.", "Its runs, timed or not, include those on the perfect crystal, and any on an element, but not those behind its hull of competing phases."]}}